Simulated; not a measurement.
{"formula": "Y2Rh5SnB2", "space_group": "P4/mbm", "property": "orbital make-up of the electronic states", "method": {"name": "r²SCAN, with Löwdin's projections of the states", "program": "our DFT code", "known_error": "In our tests on 61 crystals, our DFT code and VASP agreed within 0.05 eV on a centre and 1 point on a share nine times in ten, but another choice of orbitals often changes a share by 10 to 60% of itself, and typically moves a centre by 0.1 eV, or by 0.3 for an early metal's d and 0.7 for a metal's p."}, "notes": ["Our DFT code projects the states on free atoms' orbitals, made orthogonal by Löwdin's method, and our own script averages over energy, so counts and shares are approximate.", "A shell's centre is the mean energy of the middle 80% of its filled states, over all its element's atoms, and its marks are the means around their 10% and 90% points. Its count includes its share of the bonds, so a formally empty shell has one too.", "Energies are from the Fermi level, and states are counted down to −12 eV, or −17 for Y 4d, Sn 5s, Sn 5p and B 2p. A shell may have gaps between its marks, so its centre is a mean and needn't be a level. Weight in a distant band can pull a mark far out, and the centre too.", "Densities of states are of both spins, and are converged to about 5%, except beside narrow peaks and in dips. Those at the Fermi level are averaged over about 0.1 eV, so beside a steep edge they take in its tail.", "The rest of the states lies in shells that aren't named, such as most elements' outer s, or in no orbital, as between the atoms. Most metals' empty p shells aren't projected on, so their neighbours' counts and shares take in part of that weight.", "The d shell of Y is wide enough to take in part of the neighbours' states, so its weight in the filled states and at the Fermi level can be too high.", "These states are calculated without spin–orbit coupling, which would split Sn 5p."], "structure": {"cell": {"a": 9.511, "c": 3.267}, "sites": [["Y", "4g", 0.1757, 0.6757, 0], ["Rh", "2c", 0, 0.5, 0.5], ["Rh", "8j", 0.0707, 0.2252, 0.5], ["Sn", "2a", 0, 0, 0], ["B", "4g", 0.3797, 0.8797, 0]], "relaxed_in": "r²SCAN", "starting_structure": "a calculated one from the Alexandria database"}, "values": {"filled_shells": {"Y 4d": {"electrons_per_atom": 2.0, "centre_eV": -3.3, "lower_mark_eV": -6.9, "upper_mark_eV": -0.9}, "Rh 4d": {"electrons_per_atom": 8.3, "centre_eV": -3.06, "lower_mark_eV": -5.3, "upper_mark_eV": -1.4}, "Sn 5s": {"electrons_per_atom": 1.3, "centre_eV": -8.54, "lower_mark_eV": -10.1, "upper_mark_eV": -4.9}, "Sn 5p": {"electrons_per_atom": 2.7, "centre_eV": -3.78, "lower_mark_eV": -6.4, "upper_mark_eV": -1.1}, "B 2p": {"electrons_per_atom": 2.4, "centre_eV": -4.18, "lower_mark_eV": -5.9, "upper_mark_eV": -1.3}}, "states_at_the_fermi_level_per_eV_per_atom": 0.19, "mean_states_per_eV_per_atom_in_ranges_from_the_fermi_level": {"−1.5 to 0 eV": 0.44, "−0.3 to 0 eV": 0.23, "0 to 0.3 eV": 0.21, "0 to 1.5 eV": 0.42}, "shares_at_the_fermi_level_percent": {"Rh 4d": 54, "Y 4d": 16, "B 2p": 12, "Sn 5p": 6, "Sn 5s": 2, "the rest": 11}, "states_at_the_fermi_level_per_eV_per_atom_of_its_element": {"Y 4d": 0.15, "Rh 4d": 0.21, "Sn 5s": 0.036, "Sn 5p": 0.11, "B 2p": 0.12}}, "ground_state": {"method": "r²SCAN", "program": "our DFT code", "energy_above_hull_meV_per_atom": 0, "magnetic_order": "none"}, "notes_on_the_results": {"notes": ["Within 1.5 eV of the Fermi level the density of states, per eV and atom and averaged over about 0.1 eV, is highest (0.94) at the lower end of that range. Within 1.5 eV of the Fermi level it is lowest (0.19) at −0.05 eV."]}, "run_times": {"this_property": ["Our DFT code, r²SCAN single point with density of states (20 atoms, 176 k-points, 980-point k-mesh for the density of states): 40 s on 16 vCPUs (AMD EPYC)."]}}